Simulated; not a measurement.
{"formula": "Ca2NiAl3", "space_group": "R-3m", "property": "relaxed structure and formation energy", "method": {"name": "r²SCAN", "program": "dft", "known_error": "On alloys and other crystals with few anions or none in our tests, it missed measured formation enthalpies by 0.05 eV per atom and volumes by 1.5% on average. Its competing phases and elements may have used any of our builds. Put on one zero, their energies agreed within 0.13 meV per atom in nine of ten, but about one magnetic run in fifty ended in another state."}, "notes": ["A learned potential took the relaxation's first steps, and DFT finished it. No distortion of lower symmetry was looked for, except any that an order of spins or orbitals brings, so the crystal may be unstable against one.", "The hull is built from a list of measured and predicted phases of these elements, in the same method. Most of those were relaxed by a learned potential and then loosely by DFT, which in a few left the potential's cell as it was.", "In our tests the cohesive energies of 22 transition metals missed by 0.4 eV per atom on average, and a compound carries its elements' errors in proportion.", "The states at the Fermi level are averaged over about 0.1 eV.", "The formation energy is relative to fcc Ca, ferromagnetic fcc Ni and fcc Al."], "values": {"formation_energy_eV_per_atom": -0.345, "energy_above_hull_meV_per_atom": 85, "cohesive_energy_eV_per_atom": 3.61, "band_gap_eV": 0.0, "states_at_fermi_level_per_eV_per_atom": 0.5, "unenhanced_sommerfeld_coefficient_mJ_per_K2_per_mol_of_atoms": 1.18, "density_g_per_cm3": 3.14, "volume_Å3_per_atom": 19.35, "magnetic_order": "none", "dimensions_of_bonding": 3, "is_polar": false, "nearest_neighbours_Å": {"Ni–Al": 2.72, "Ca–Al": 3.17}, "neighbours": {"Ca": "9 Al (3 at 3.17 and 6 at 3.22 Å), 3 Ni at 3.23 Å and 4 Ca (1 at 3.33 and 3 at 3.36 Å)", "Ni": "6 Al at 2.72 Å and 6 Ca at 3.23 Å [icosahedron]", "Al": "2 Ni at 2.72 Å, 4 Al at 2.76 Å and 6 Ca (2 at 3.17 and 4 at 3.22 Å) [icosahedron]"}, "lowest_mixture_of_other_formulas": [{"formula": "CaNiAl2", "space_group": "Cmcm", "share_of_atoms": 0.667, "formation_energy_eV_per_atom": -0.5, "structure_is_by_analogy": true}, {"formula": "Ca4Al5", "space_group": "P6_3/mmc", "share_of_atoms": 0.268, "formation_energy_eV_per_atom": -0.315, "structure_is_by_analogy": true}, {"formula": "Ca8Al3", "space_group": "P-1", "share_of_atoms": 0.066, "formation_energy_eV_per_atom": -0.185, "structure_is_from": "the Materials Project"}], "energy_above_that_mixture_meV_per_atom": 85}, "structure": {"cell": {"a": 5.518, "c": 13.208}, "sites": [["Ca", "6c", 0, 0, 0.3739], ["Ni", "3a", 0, 0, 0], ["Al", "9d", 0.5, 0, 0.5]], "relaxed_in": "r²SCAN", "before_relaxation": {"source": "a calculated one from the Alexandria database", "space_group": "R-3m", "cell": {"a": 5.545, "c": 13.293}, "sites": [["Ca", "6c", 0, 0, 0.3738], ["Ni", "3a", 0, 0, 0], ["Al", "9d", 0.5, 0, 0.5]]}}, "notes_on_the_results": {"notes": ["Another structure of this formula, one from Alexandria in space group P6_3/mmc, lies 49 meV per atom below the crystal. That structure has a formation energy of −0.394 eV per atom and 19.4 Å³ per atom, and is listed with 12 atoms in its primitive cell. On its own mesh of k-points, that structure's gap is zero in r²SCAN.", "No lower state came from starting with parallel or opposed spins."]}, "run_times": {"relaxation_and_ground_state": ["The learned potential PET-OMat, first guess at the structure, which DFT may not use (6 atoms): 8 s on 4 vCPUs (Intel Xeon).", "r²SCAN single point, 9 runs: from 6 s (6 atoms, 7×7×7 k-mesh, light settings) to 15 s (12 atoms, 200 k-points, spin-polarised, light settings) on 4 vCPUs (Intel Xeon), summing to 86 s.", "r²SCAN single point, 2 runs (12 atoms, spin-polarised, light settings): 9 s (216 k-points) and 10 s (200 k-points) on 16 vCPUs (Intel Xeon).", "r²SCAN relaxation (6 atoms, 7×7×7 k-mesh, 5 steps): 14 s on 4 vCPUs (Intel Xeon).", "r²SCAN relaxation (6 atoms, 9×9×9 k-mesh, 4 steps): 7 s on 16 vCPUs (Intel Xeon).", "r²SCAN single point with band energies (6 atoms, 7×7×7 k-mesh, bands at 189 k-points): 10 s on 4 vCPUs (Intel Xeon).", "Together these used 15 vCPU-minutes."]}}